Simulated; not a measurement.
{"formula": "LaAgCdF6", "space_group": "P4_2nm", "property": "spin–orbit splittings at the band edges", "method": {"name": "r²SCAN with spin–orbit coupling", "program": "dft", "known_error": "In our tests on 11 semiconductors with no atom heavier than tellurium, r²SCAN's split-off energies were typically 5% under the measured ones (in Carrier and Wei, arXiv:cond-mat/0403409), while its gaps are usually too narrow, and its spin splittings have had only one test against measurement (Sakano et al., arXiv:1205.3005)."}, "notes": ["The bands, and so the gap, were made self-consistent with spin–orbit coupling, with no atom moved.", "The remaining notes are on the crystal's structure and ground state.", "r²SCAN puts Cu's and Ag's filled d levels too high, so such a compound's gap is typically 1 to 2 eV too narrow, and can close."], "structure": {"cell": {"a": 5.346, "c": 11.087}, "sites": [["Ag", "2a", 0, 0, 0], ["La", "2a", 0, 0, 0.3318], ["Cd", "2a", 0, 0, 0.6644], ["F", "4c", 0.1839, 0.1839, 0.504], ["F", "4c", 0.1931, 0.1931, 0.8175], ["F", "4c", 0.2082, 0.2082, 0.1764]], "relaxed_in": "r²SCAN", "starting_structure": "a calculated one from the Alexandria database"}, "values": {"r²SCAN_gap_without_the_coupling_eV": 2.72, "r²SCAN_gap_with_the_coupling_eV": 2.66, "valence_top_at": "X", "conduction_bottom_at": "Γ", "valence_spin_splitting_meV": 0, "valence_spin_splitting_coefficient_α_eV_Å": "under 0.05", "conduction_spin_splitting_meV": 0, "conduction_spin_splitting_coefficient_α_eV_Å": "under 0.05"}, "ground_state": {"method": "r²SCAN", "program": "dft", "energy_above_hull_meV_per_atom": 136, "magnetic_order": "none"}, "notes_on_the_results": {"notes": ["Without the coupling, neither edge is a threefold level that lies clear of the other bands, so no split-off energy is given.", "Spins at the valence edge: the band's two branches lie within 1 meV of each other. Near X they have no splitting that is linear in k, or one with a coefficient under 0.05 eV Å. The fit gives about 0.035, which is too small to be resolved here.", "Spins at the conduction edge: the band's two branches lie within 1 meV of each other. Near Γ they have no splitting that is linear in k, or one with a coefficient under 0.05 eV Å."]}, "run_times": {"this_property": ["r²SCAN+SOC single point with band energies (18 atoms, 32 k-points, with a search for the band edges over many further k-points): 71 s on 16 vCPUs (Intel Xeon)."]}}